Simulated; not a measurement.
{"formula": "Hf4TaC5", "space_group": "R-3m", "property": "electric field gradients and quadrupole couplings", "method": {"name": "r²SCAN", "program": "dft", "known_error": "In our tests on 74 crystals, 83 quadrupole couplings of various elements lay typically 10% from the measured ones, and within 25% four times in five, though small ones can be far off."}, "notes": ["Spin–orbit coupling is left out, which can move the gradients at and beside Hf and Ta. In our tests it moved some heavy elements' by next to nothing, and Bi's in Bi₂Se₃ by over half.", "The remaining notes are on the crystal's structure and ground state.", "Another structure of this formula, one from Alexandria in space group I4/m, lies 9 meV per atom below the crystal."], "caution": "Some of these results are doubtful; see the notes after them.", "values": {"sites": null}, "structure": {"cell": {"a": 3.252, "c": 39.891}, "sites": [["Hf", "6c", 0, 0, 0.2002], ["Hf", "6c", 0, 0, 0.3993], ["Ta", "3a", 0, 0, 0], ["C", "3b", 0, 0, 0.5], ["C", "6c", 0, 0, 0.099], ["C", "6c", 0, 0, 0.302]], "relaxed_in": "r²SCAN", "starting_structure": "a calculated one, made by putting other elements into a structure from the Materials Project or the Crystallography Open Database and relaxing it with the learned potential PET-OMat"}, "ground_state": {"method": "r²SCAN", "program": "dft", "energy_above_hull_meV_per_atom": 12, "magnetic_order": "none"}, "notes_on_the_results": {"notes": ["The gradients are for atoms at rest. Vzz is the tensor's principal value of largest size, in 10²¹ V/m², and η its asymmetry. C_Q is the size of eQVzz/h, for ¹⁷⁷Hf, which has spin 7/2 and Q = +3370 mb (Stone, IAEA, INDC(NDS)-0833, 2021). A site's number counts its element's sites in the structure's order. None is given as a value, since a gradient at Hf didn't settle.", "The gradient at Hf1 didn't settle, since its Vzz of about +0.18 changes by 0.05 on a coarser mesh of k-points.", "At Hf2, Vzz = +1.89 along c and η = 0, so ¹⁷⁷Hf has C_Q = 154 MHz and its highest NQR line at 32.9 MHz.", "Vzz at other sites: Ta −6.47, C1 +0.13, C2 +0.12, C3 −0.29.", "At another element's site that isn't called unsure, a coarser mesh of k-points may change the gradient by up to a quarter, or by 0.04 × 10²¹ V/m² where it is small."]}, "run_times": {"this_property": ["r²SCAN single point with electric field gradients, 2 runs (10 atoms): 8 s (1,600 k-points) and 18 s (3,125 k-points) on 16 vCPUs (AMD EPYC)."]}}